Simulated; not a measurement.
{"formula": "Ti2VS4", "space_group": "C2/m", "property": "electric field gradients and quadrupole couplings", "method": {"name": "r²SCAN", "program": "dft", "known_error": "In our tests on 74 crystals, none a known magnet or with a U, 83 quadrupole couplings lay typically 10% from the measured ones, but small ones can be far off, and in four salts with nearly degenerate d orbitals Fe's Mössbauer splittings were mostly 1.6 to 3 times too large."}, "notes": ["The gradients are for atoms at rest. Vzz is the tensor's principal value of largest size. A coupling is the size of eQVzz/h, for the isotope's tabulated quadrupole moment Q (Stone, IAEA, INDC(NDS)-0833, 2021). A site's number counts its element's sites in the structure's order.", "The remaining notes are on the crystal's structure and ground state.", "Without a U, r²SCAN can turn an insulating sulfide or selenide with moments into a metal, as r²SCAN did GaV₄S₈ in our tests, though most such metals had no gap in HSE06 either.", "r²SCAN can give a metal moments that are too large, or that the real one lacks, and can choose the wrong order."], "caution": "Some of these results are doubtful; see the notes after them.", "values": {"sites": {"Ti": {"Vzz_1e21_V_per_m2": -3.21, "asymmetry": 0.33, "isotope": "49Ti", "quadrupole_coupling_size_MHz": 19.2, "highest_NQR_line_MHz": 4.07}, "V": {"Vzz_1e21_V_per_m2": 1.02, "asymmetry": 0.81, "Vzz_axis": "along b", "isotope": "51V", "quadrupole_coupling_size_MHz": 1.29, "highest_NQR_line_MHz": 0.257}, "S1": {"Vzz_1e21_V_per_m2": -1.31, "asymmetry": 0.65, "isotope": "33S", "quadrupole_coupling_size_MHz": 2.2, "highest_NQR_line_MHz": 1.18}, "S2": {"Vzz_1e21_V_per_m2": -1.93, "asymmetry": 0.34, "isotope": "33S", "quadrupole_coupling_size_MHz": 3.25, "highest_NQR_line_MHz": 1.66}}}, "structure": {"cell": {"a": 13.042, "b": 3.395, "c": 6.038, "beta": 116.67}, "sites": [["Ti", "4i", 0.2561, 0, 0.2833], ["V", "2a", 0, 0, 0], ["S", "4i", 0.1181, 0, 0.4473], ["S", "4i", 0.3679, 0, 0.0289]], "relaxed_in": "r²SCAN", "starting_structure": "a calculated one from the Materials Project"}, "ground_state": {"method": "r²SCAN", "program": "dft", "energy_above_hull_meV_per_atom": 0, "magnetic_order": "antiferromagnetic"}, "notes_on_the_results": {"notes": ["By Löwdin's projections, V's d orbitals hold 3.81 electrons, and dxy + dx²−y² − (dxz + dyz)/2 − dz² is 0.00, with z along the axis of Vzz. These counts move charge from anions to cations, so they compare only between sites with like neighbours, and to about 0.03 electron. A positive imbalance makes Vzz more positive, but uneven p orbitals, which aren't counted, often outweigh it.", "At Ti, S1 and S2, a coarser mesh of k-points may change the gradient by up to a quarter, or by 0.04 × 10²¹ V/m² where it is small.", "The gradients are those of the magnetic state, whose order, uneven filling of the orbitals or slight distortion can give a site a gradient or an asymmetry that the structure's symmetry forbids. Where it makes a site's atoms differ, the largest is given. Vzz runs from −3.21 to −3.10 at Ti and from −1.31 to +1.11 at S1. An NQR line leaves out the hyperfine field of that order, which would split it.", "Where the asymmetry is near 1, Vzz's sign and axis say little.", "The remaining notes are on the crystal's structure and ground state.", "In its magnetic order, a distortion shifts atoms by up to 0.05 Å, which is averaged out in the structure that is given."]}, "run_times": {"this_property": ["r²SCAN single point with electric field gradients, 2 runs (28 atoms, spin-polarised): 98 s (120 k-points) and 4.3 min (224 k-points) on 16 vCPUs (AMD EPYC).", "r²SCAN single point (28 atoms, 216 k-points, spin-polarised): 4.7 min on 16 vCPUs (AMD EPYC).", "Together these used 2.8 vCPU-hours."]}}